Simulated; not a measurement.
{"fragment": "CCHCHCCHCO", "formula": "C6H3O", "face": "Rh(211)", "about": "Part of a network of reactions for the thermal atomic layer deposition of Rh on itself. The slab was cut from the crystal at rev-vdW-DF2's lattice (a = 3.811 Å), and is 8.4 Å thick, with its lowest 50% of atoms held. It has (111) terraces three atoms wide, between (100) steps. In rev-vdW-DF2's tests of this slab with Cl, CO and an adatom, a finer k-mesh than the energies' moved an energy of adsorption by up to 0.02 eV (1.3%), a wider cell (where the site was the same) by 0.006 eV (0.4%), and more held layers by 0.03 eV (1.7%), where the percentages are of those energies' mean size. The clean slab has no moment in rev-vdW-DF2, but r²SCAN+rVV10 has a magnetic state that is 2 meV an atom lower, which isn't used.", "method": "Plane-wave PAW DFT. rev-vdW-DF2 made the structures and vibrations, from starts that learned potentials proposed, and r²SCAN+rVV10, optB88-vdW and RPBE are single points on those structures. optB88-vdW is close kin to rev-vdW-DF2, so their agreement shows little, and RPBE has no dispersion, so it binds large fragments too weakly. A star marks what is adsorbed. Each fragment is alone in its cell on a clean face, where a film that grows is crowded and rough. Energies are electronic, with no zero-point energy unless they say so. The slab is Rh72, with its lowest 36 atoms held, in a cell of 1.07 nm² by 25 Å, with a dipole correction. Its k-mesh is 2×2 shifted for structures and 3×3 for energies, which are extrapolated from a Gaussian smearing of 0.2 eV. Each energy had a search for lower electronic states. rev-vdW-DF2's also tested for a magnet, and the other methods have spin only where it found one. Free molecules and solids were relaxed in rev-vdW-DF2 too, in cells and meshes of their own, and each method has one cutoff for them and the slab. Atoms count as bonded within 1.22 times the sum of their covalent radii plus 0.1 Å, and hollows of different stacking aren't told apart. Wavenumbers are with the slab held still, so by the reduced mass the stretch of a bond to one of its atoms is too low, by up to about half where that atom is much the lighter.", "search": "The learned potential PET-MAD relaxed 112 starts, which were made by docking it at random sites. It then tried 96 changes to the lowest. Another learned potential relaxed 144 more starts. DFT relaxed 6 of the proposed structures. Its state came from none of those searches' starts, but from a second search or a saddle's descent.", "known_errors": ["Against 9 binding energies of H, O and small molecules on Ru, Rh and Ir, derived from measurements, the mean absolute error was 0.33 eV (29% of the mean size) in rev-vdW-DF2, 0.49 (43%) in r²SCAN+rVV10, 0.33 (29%) in optB88-vdW and 0.29 (25%) in RPBE. In rev-vdW-DF2, all of them were too strong. RPBE's error is mostly that of NH₃ and two alkanes, which it binds too weakly or not at all. In rev-vdW-DF2, 7 differences between them of over 0.2 eV (0.61 on average) were 25% off, and 100% had the right sign. So rev-vdW-DF2 missed our pass mark (0.2 eV and 25%, with differences under 50% off and 85% right in sign). Trends between faces are barely tested. No measured case had a halogen, a precursor or a large ligand, or was on Mo or a compound.", "A random 75 early fragments were searched again, about three times as hard and from another seed. In rev-vdW-DF2 that found a state over 0.1 eV lower (3% of a mean formation energy) in 6 of them, by at most 0.8 eV. The larger ones among them had had about 50 to 65 starts on PET-MAD, where later ones have 112."], "first_starts_that_became_something_else_on_PET-MAD": {"cyclo[C(O)CCHCHCCH]*": 4, "cyclo[C(O)CCCHCCH]* + H*": 1, "cyclo[CCH(CO)CCHCH]*": 1, "cyclo[C(CHCO)CCHCH]*": 1}, "formation_energy_eV": {"reaction": "6 CH4(g) + H2O(g) → CCHCHCCHCO* + 11.5 H2(g)", "rev-vdW-DF2": 5.74, "r²SCAN+rVV10": 6.34, "optB88-vdW": 5.89, "RPBE": 8.44, "range": "2.70 eV, 41% of their mean size (0.60 eV without RPBE)", "signs": "agree"}, "in_rev-vdW-DF2": {"bonded": "C to 3 Rh; C to 1 Rh (×3); C to 2 Rh (×2); O to 1 Rh", "bonds_to_the_slab_Å": {"C1–Rh(s)": [1.99, 2.0, 2.0], "C2–Rh(s)": [2.23], "C4–Rh(s)": [2.39], "C6–Rh(s)": [2.05, 2.09], "C7–Rh(s)": [2.34], "C9–Rh(s)": [2.04, 2.21], "O10–Rh(s)": [2.14]}, "own_bonds_Å": {"C1–C2": 1.46, "C2–C4": 1.45, "C4–C6": 1.45, "C6–C7": 1.45, "C7–C9": 1.45, "C9–O10": 1.28}, "bader_charge_e": -0.98, "bader_charges_e": {"C1": -0.33, "C2": -0.07, "C4": -0.09, "C6": -0.17, "C7": -0.06, "C9": 0.56, "O10": -1.02}, "work_function_eV": {"clean": 5.15, "with_it": 4.76}, "d_band_centre_of_the_bonded_atoms_when_clean_eV": -1.81, "largest_move_of_a_slab_atom_Å": 0.19, "wavenumbers_cm-1": "152 192 231 265 318 325 350 370 399 416 457 501 523 575 696 742 794 840 943 1048 1059 1103 1156 1257 1272 1341 1353 2993 3003 3013", "poses_and_their_eV_above_it_on_the_structures_mesh": [["C to 3 Rh; C to 1 Rh (×3); C to 2 Rh (×2); O to 1 Rh", 0.0], ["C to 3 Rh; C to 1 Rh (×4); C to 2 Rh; O to 1 Rh", 0.06], ["C to 3 Rh; C to 1 Rh (×3); C to 2 Rh (×2)", 0.21], ["C to 3 Rh; C to 1 Rh (×3); C to 2 Rh (×2); O to 1 Rh", 0.34], ["C to 3 Rh (×2); C to 1 Rh (×2); C to 2 Rh (×2); O to 1 Rh", 0.39]], "structure_Å": "C1 0.00 0.00 0.20; C2 -0.86 -0.70 1.16; H3 -0.37 -1.25 1.97; C4 -2.19 -0.20 1.42; H5 -2.57 -0.37 2.44; C6 -2.85 0.85 0.66; C7 -3.15 2.17 1.17; H8 -2.77 2.47 2.15; C9 -4.14 3.04 0.56; O10 -4.62 4.08 1.14; Rh(s) -0.58 -0.80 -1.52; Rh(s) 1.85 0.04 -0.57; Rh(s) -0.21 1.81 -0.62; Rh(s) -1.90 -2.36 0.08; Rh(s) -4.09 -0.71 0.05; Rh(s) -2.65 0.96 -1.38; Rh(s) -2.29 3.48 -0.57; Rh(s) -4.77 2.66 -1.34; Rh(s) -4.43 5.28 -0.62"}, "run_times": ["a search for a fragment's poses with the learned potential PET-MAD (82 atoms): 1,098 s on 16 vCPUs (Intel Xeon).", "relaxations with a learned potential, and not DFT (82 atoms): 39 s on one shared H100.", "rev-vdW-DF2 relaxation of a slab, 7 runs (72 to 82 atoms): 34 to 361 s each on 16 vCPUs (AMD EPYC, Intel Xeon).", "rev-vdW-DF2 single point on a slab, with a search for lower electronic states, 4 runs (72 to 82 atoms): 25 to 363 s each on 16 vCPUs (AMD EPYC).", "r²SCAN+rVV10 single point on a slab, with a search for lower electronic states, 2 runs (72 to 82 atoms): 122 to 562 s each on 16 vCPUs (AMD EPYC, Intel Xeon).", "optB88-vdW single point on a slab, with a search for lower electronic states, 2 runs (72 to 82 atoms): 38 to 155 s each on 16 vCPUs (AMD EPYC, Intel Xeon).", "RPBE single point on a slab, with a search for lower electronic states, 2 runs (72 to 82 atoms): 29 to 187 s each on 16 vCPUs (AMD EPYC, Intel Xeon).", "rev-vdW-DF2 force constants of an adsorbate by finite differences in the DFT code, 2 runs (82 atoms): 521 to 647 s each on 16 vCPUs (AMD EPYC)."]}